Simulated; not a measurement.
{"formula": "TlScMo2O8", "space_group": "P-3m1", "property": "lattice thermal conductivity", "of": {"temperature_K": 300}, "method": {"name": "harmonic phonons by finite displacements in r²SCAN", "program": "Our DFT code for the forces and phonopy 4.13 for the interpolation, with our own scripts for the force constants and sums", "known_error": "In our tests of r²SCAN, 11 of 136 crystals with a measured structure had an imaginary mode, and in 7 crystals whose lowest mode was at 20i to 73i cm⁻¹, VASP's lay within 9 cm⁻¹ of it."}, "notes": ["The vibrations are calculated without spin–orbit coupling, which can shift them with such heavy atoms.", "The remaining notes are on the crystal's structure and ground state.", "A real form can lie above another if it is made at high pressure or temperature. DFT can also misrank two forms, as r²SCAN puts rutile above anatase, and hcp Co above bcc.", "In a wide-gap oxide of Ti, V, Nb, Ta, Mo or W, the gap in r²SCAN is typically 0 to 15% below the measured edge of absorption, by our tests."], "caution": "Some of these results are doubtful; see the notes after them.", "values": {"conductivity_W_per_m_K": null}, "structure": {"cell": {"a": 5.815, "c": 7.42}, "sites": [["Tl", "1a", 0, 0, 0], ["Sc", "1b", 0, 0, 0.5], ["Mo", "2d", "1/3", "2/3", 0.2545], ["O", "2d", "1/3", "2/3", 0.0225], ["O", "6i", 0.1658, 0.8342, 0.3311]], "relaxed_in": "r²SCAN", "starting_structure": "a calculated one from the Materials Project"}, "ground_state": {"method": "r²SCAN", "program": "our DFT code", "energy_above_hull_meV_per_atom": 7, "magnetic_order": "none"}, "notes_on_the_results": {"notes": ["No conductivity was calculated, since the Boltzmann equation needs every phonon to be real.", "There are imaginary modes at 2 of the 4 wavevectors that were calculated. The lowest calculated mode is 18i cm⁻¹ at A. It has 64% of its kinetic energy on Tl and 30% on O, and moves the atoms mostly perpendicular to c. Tl moves furthest. So the crystal would probably distort at 0 K, unless zero-point motion prevents it. Heat can make such a structure stable, which harmonic phonons can't show.", "The remaining notes are on the crystal's structure and ground state.", "The crystal lies 7 meV per atom above another structure of this formula, one from the Materials Project in space group Pnma."]}, "run_times": {"this_property": ["Our DFT code, r²SCAN single point, 13 runs (12 atoms, 4×4×4 k-mesh): 12 to 23 s each on 4 vCPUs (AMD EPYC), summing to 4.2 min.", "Our DFT code, r²SCAN single point, 29 runs (24 atoms, 32 k-points): 9 to 14 s each on 16 vCPUs (AMD EPYC), summing to 5.8 min.", "Our DFT code, r²SCAN DFPT permittivity and Born charges with their ground state (12 atoms, 48 k-points, further k-points of its own for the field's response): 15 s on 4 vCPUs (Intel Xeon 6975P-C).", "phonopy, phonon spectrum and thermal properties from given force constants (12 atoms): 3 s on 4 vCPUs (AMD EPYC).", "phonopy, phonon density of states from given force constants (12 atoms): 2 s on 4 vCPUs (AMD EPYC).", "Together these used 1.9 vCPU-hours."]}}